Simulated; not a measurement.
{"formula": "BiCdBr", "space_group": "Cm", "property": "effective masses", "method": {"name": "r²SCAN+rVV10 without spin–orbit coupling or phonons, as the bare bands' conductivity masses, averaged over each edge's carriers at 300 K", "program": "The DFT code and BoltzTraP2 26.3.1", "known_error": "In our tests on two lead chalcogenides, of whose gaps spin–orbit coupling takes much, masses without it were about four times the measured ones or more."}, "notes": ["The layers lie in the ab plane.", "A carrier's mass is the harmonic mean over directions.", "The distance to the next band is the least at one k-point, among the states within 0.1 eV of the edge.", "Coordinates of k are in the reciprocal axes of the conventional cell.", "The remaining notes are on the crystal's structure and ground state.", "The ground state's two gaps alone don't show whether spin–orbit coupling has inverted the bands.", "Without spin–orbit coupling, the gap in r²SCAN+rVV10 of a compound of Pb, Bi or Po can be far wider than the real one, as it is in PbTe and Bi₂Te₃.", "With spin–orbit coupling a gap in r²SCAN+rVV10 is usually too narrow, unless the bands are inverted, so it needn't be nearer the real one than the gap without."], "caution": "Some of these results are doubtful; see the notes after them.", "values": {"electron_mass_mₑ": 0.21, "electron_masses_by_direction_mₑ": {"along b": 0.15, "at 7° from the normal to the bc plane": 0.22, "at 7° from c": 0.35}, "electron_mass_within_layers_mₑ": 0.19, "electron_density_of_states_mass_mₑ": 0.34, "effective_density_of_conduction_states_at_300_K_per_cm3": 5e+18, "conduction_bottom_at": "near k = (0.54, 0, 0.1)", "distance_to_the_next_conduction_band_eV": 1.55, "hole_mass_mₑ": 0.57, "hole_masses_by_direction_mₑ": {"at 10° from the normal to the bc plane": 0.24, "at 10° from c": 1.8, "along b": 1.8}, "hole_mass_within_layers_mₑ": 0.45, "hole_density_of_states_mass_mₑ": 1.5, "effective_density_of_valence_states_at_300_K_per_cm3": 4.8e+19, "valence_top_at": "near k = (0.86, 0, −0.28)", "distance_to_the_next_valence_band_eV": 0.49}, "structure": {"cell": {"a": 13.326, "b": 4.3, "c": 7.707, "beta": 117.48}, "sites": [["Bi", "2a", 0, 0, 0], ["Bi", "2a", 0.3349, 0, 0.7779], ["Cd", "2a", 0.11, 0, 0.7607], ["Cd", "2a", 0.3383, 0, 0.4178], ["Br", "2a", 0.5588, 0, 0.4792], ["Br", "2a", 0.7678, 0, 0.1769]], "relaxed_in": "r²SCAN+rVV10", "starting_structure": "a calculated one from the Alexandria database"}, "ground_state": {"method": "r²SCAN+rVV10", "program": "dft", "energy_above_hull_meV_per_atom": 68, "magnetic_order": "none"}, "notes_on_the_results": {"notes": ["Spin–orbit coupling, which is left out, takes much of HSE06's gap, so the real masses may be far from these, and even several times lighter."]}, "run_times": {"this_property": ["r²SCAN+rVV10 single point with band energies, 2 runs (6 atoms, 120 k-points): 9 s (bands at 2 k-points) and 53 s (bands at 85 k-points) on 4 vCPUs.", "r²SCAN+rVV10 single point with band energies, 4 runs (6 atoms, 120 k-points): from 14 s (bands at 255 k-points) to 29 s (bands at 320 k-points) on 16 vCPUs (Intel Xeon), summing to 82 s.", "BoltzTraP2, band interpolation and Boltzmann transport (6 atoms, 2 bands, 577 irreducible k-points): 7 s on 4 vCPUs (AMD EPYC).", "Together these used 26 vCPU-minutes."]}}